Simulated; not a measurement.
{"formula": "Gd2(C2O4)(HPO3)2·4H2O", "space_group": "P-1", "property": "effective masses", "method": {"name": "r²SCAN without spin–orbit coupling or phonons, as the bare bands' conductivity masses, averaged over each edge's carriers at 300 K", "program": "The DFT code and BoltzTraP2 26.3.1", "known_error": "We have no test on magnets or on bands as narrow as its electrons' and holes', whose masses depend strongly on the functional, and whose real carriers often hop as small polarons."}, "notes": ["A carrier's mass is the harmonic mean over directions.", "The distance to the next band is the least at one k-point, among the states within 0.1 eV of the edge.", "Spin–orbit coupling on its heavy atoms can change the masses markedly.", "The moments are held in their order, which a real crystal may have lost at 300 K. Another order, even of nearly the same energy, can halve or double a heavy mass.", "Values are capped at 50 mₑ. A heavier mass is only rough, and the interpolation's noise can make it far too light.", "Coordinates of k are in the reciprocal axes of the conventional cell.", "The remaining notes are on the crystal's structure and ground state.", "The gap in r²SCAN is typically 20 to 30% too narrow, by our tests.", "r²SCAN can choose the wrong magnetic order, or give one to a crystal that really has none."], "caution": "Some of these results are doubtful; see the notes after them.", "structure": {"cell": {"a": 6.531, "b": 6.924, "c": 7.572, "alpha": 110.36, "beta": 94.65, "gamma": 90.61}, "sites": [["Gd", "2i", 0.1273, 0.223, 0.4349], ["H", "2i", 0.1699, 0.5172, 0.8251], ["H", "2i", 0.281, 0.3264, 0.86], ["H", "2i", 0.3887, 0.7119, 0.2992], ["H", "2i", 0.5519, 0.1563, 0.9348], ["H", "2i", 0.5378, 0.7628, 0.8717], ["C", "2i", 0.0664, 0.9096, 0.0011], ["P", "2i", 0.3306, 0.7474, 0.4808], ["O", "2i", 0.0605, 0.7582, 0.8492], ["O", "2i", 0.1702, 0.9276, 0.1524], ["O", "2i", 0.1805, 0.5709, 0.4701], ["O", "2i", 0.2011, 0.9412, 0.5379], ["O", "2i", 0.2025, 0.3724, 0.7666], ["O", "2i", 0.4308, 0.2163, 0.9951], ["O", "2i", 0.4745, 0.2329, 0.3899]], "relaxed_in": "r²SCAN", "starting_structure": "a measured one from the Crystallography Open Database"}, "values": {"electron_mass_mₑ": 18, "electron_masses_by_direction_mₑ": {"at 4° from [011]": 9.3, "at 5° from the normal to the bc plane": 19, "at 5° from [01−1]": "over 50"}, "electron_density_of_states_mass_mₑ": 13, "effective_density_of_conduction_states_at_300_K_per_cm3": 1.2e+21, "conduction_bottom_at": "zone-boundary point k = (0, 0.5, −0.5)", "distance_to_the_next_conduction_band_of_its_spin_eV": 0.58, "hole_mass_mₑ": 15, "hole_masses_by_direction_mₑ": {"at 5° from c": 6.2, "at 23° from [1−10]": 45, "at 23° from the normal to the bc plane": "over 50"}, "hole_density_of_states_mass_mₑ": 16, "effective_density_of_valence_states_at_300_K_per_cm3": 1.5e+21, "valence_top_at": "zone-boundary point k = (0.5, −0.5, 0)", "distance_to_the_next_valence_band_of_its_spin_eV": 0.04}, "ground_state": {"method": "r²SCAN", "program": "dft", "energy_above_hull_meV_per_atom": 110, "magnetic_order": "antiferromagnetic", "kind_of_order_is_decided_in_this_method": false}, "notes_on_the_results": {"notes": ["Electrons, whose edge lies at the zone-boundary point k = (0, 0.5, −0.5): 9.27 mₑ at 4° from [011], 19.4 at 5° from the normal to the bc plane and 200 at 5° from [01−1], with a harmonic mean of 18.3. Their density-of-states mass, with all bands and valleys, is 12.8 mₑ. At the edge's own wavevector, the next band of its spin lies 0.68 eV higher. Among the states within 0.1 eV of the edge, that vertical distance falls to about 0.58 eV.", "Holes, whose edge lies at the zone-boundary point k = (0.5, −0.5, 0): 6.22 mₑ at 5° from c, 45.3 at 23° from [1−10] and 75 at 23° from the normal to the bc plane, with a harmonic mean of 15.3. Their density-of-states mass, with all bands and valleys, is 15.6 mₑ. At the edge's own wavevector, the next band of its spin lies 0.43 eV lower. Among the states within 0.1 eV of the edge, that vertical distance falls to about 0.04 eV.", "The conduction bottom may be gadolinium's empty 4f level, as it chiefly was in 13 of the 29 crystals with Gd and a gap over 4 eV whose edges we analysed. The electrons' masses then depend strongly on where that level falls, and in one repeat a second code's was nearly three times as heavy.", "The remaining notes are on the crystal's structure and ground state.", "The magnetic order is undecided, since the lowest states are too close to rank with confidence."]}, "run_times": {"this_property": ["r²SCAN single point with band energies, 5 runs (30 atoms, 120 k-points, spin-polarised): from 38 s (bands at 1 k-point) to 4.0 min (bands at 296 k-points) on 16 vCPUs (AMD EPYC), summing to 9.0 min.", "BoltzTraP2, band interpolation and Boltzmann transport (30 atoms, 10 bands, 347 irreducible k-points): 5 s on 4 vCPUs (Intel Xeon).", "Together these used 2.4 vCPU-hours."]}}